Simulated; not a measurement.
{"formula": "Li2AcPuF8", "space_group": "I-4", "property": "magnetic ground state among collinear orders", "method": {"name": "r²SCAN+U (U = 1 eV on Pu)", "program": "dft", "known_error": "Our tests don't give its error for the magnetic order of a compound of Np or Pu, and it can choose the wrong order, or give one to a crystal that really has none."}, "notes": ["The moments are spins alone, and a site's is that within a sphere whose radius is about 0.4 of its atom's shortest bond.", "The values with spin–orbit coupling rest on a further run, with no atom moved and the spins started along c. All the others leave it out. A small change in an actinide's spin doesn't show that the coupling matters little.", "The moments on plutonium are the spins alone, without the orbital moment, which opposes the spin and is usually as large or larger. The real moments on plutonium, and their order, may be quite different, or they may vanish. With five 5f electrons plutonium's real moment is about 1 μB at most, and with six it is zero, so a larger spin here doesn't mean a larger real moment.", "With spin–orbit coupling a gap in r²SCAN+U is usually too narrow, so it needn't be nearer the real one than the gap without."], "caution": "Some of these results are doubtful; see the notes after them.", "structure": {"cell": {"a": 5.333, "c": 11.791}, "sites": [["Li", "2a", 0, 0, 0], ["Li", "2c", 0, 0.5, 0.25], ["Ac", "2b", 0, 0, 0.5], ["Pu", "2d", 0, 0.5, 0.75], ["F", "8g", 0.1404, 0.2691, 0.9162], ["F", "8g", 0.1579, 0.7714, 0.3263]], "relaxed_in": "r²SCAN+U (U = 1 eV on Pu)", "starting_structure": "a calculated one from the Alexandria database"}, "values": {"magnetic_order": "ferromagnetic", "kind_of_order_is_decided_in_this_method": false, "net_moment_μB_per_formula_unit": 5.0, "magnetisation_T": 0.35, "site_moments_μB": {"Pu": 4.47}, "with_spin_orbit": {"sizes_of_spin_moments_μB": {"Pu": 4.31}, "net_spin_moment_μB_per_formula_unit": 4.85}, "without_it_on_the_same_k_points": {"sizes_of_spin_moments_μB": {"Pu": 4.47}, "net_spin_moment_μB_per_formula_unit": 5.0}, "list_of_orders": [{"order": "parallel spins", "energy_meV_per_magnetic_atom": 0}, {"order": "spins opposed in none of the Pu–Pu pairs at 5.32 Å, none at 5.35 Å and all at 7.00 Å", "energy_meV_per_magnetic_atom": 0.1}, {"order": "spins opposed in all of the Pu–Pu pairs at 5.32 Å, all at 5.35 Å and half at 7.00 Å", "energy_meV_per_magnetic_atom": 0.1}, {"order": "spins opposed in none of the Pu–Pu pairs at 5.32 Å, all at 5.35 Å and half at 7.00 Å", "energy_meV_per_magnetic_atom": 0.1}]}, "ground_state": {"method": "r²SCAN+U", "program": "dft", "energy_above_hull_meV_per_atom": 64}, "notes_on_the_results": {"notes": ["By their coarse meshes of k-points, the list's energies can be several meV off.", "The lowest orders that were compared lie within 1 meV per magnetic atom of each other, so in this method the crystal would order only below about 10 K, if at all, unless other pairs of spins couple more strongly.", "The magnetic order is undecided, since the lowest states are too close to rank with confidence. One of them has opposed spins and no net moment, and the values are for another.", "This is the lowest state found from eight collinear starts. The list's distances and energies, per Pu, are from rougher runs with fewer k-points, on the structure relaxed from parallel spins. With the full k-points, and relaxed only where that promised a gain, the best other state lies within 0.1 meV per Pu of it. The list leaves out further states, from +0.1 up.", "An order of the f orbitals strains the crystal by up to 0.3% and shifts atoms by up to 0.03 Å, which is averaged out in the structure that is given. Before that averaging, Pu has 8 F at 2.36 to 2.46 Å.", "The electrons with a U may settle in several states, and this is the lowest that a search found in this cell. The orbitals with a U have less symmetry than the starting structure, and the atoms were free to follow. A run that starts from free atoms' orbitals, with high parallel spins, ends instead in a metal. That lies 39 meV per atom above the lowest state that a search of the orbitals finds, with both on a starting guess that a learned potential had relaxed and DFT hadn't."]}}